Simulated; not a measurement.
{"formula": "NiCu9Au2", "space_group": "P-1", "property": "relaxed structure and formation energy", "method": {"name": "r²SCAN", "program": "dft", "known_error": "On alloys and other crystals with few anions or none in our tests, it missed measured formation enthalpies by 0.05 eV per atom and volumes by 1.5% on average. Its competing phases and elements may have used any of our builds. Put on one zero, their energies agreed within 0.13 meV per atom in nine of ten, but about one magnetic run in fifty ended in another state."}, "notes": ["A learned potential took the relaxation's first steps, and DFT finished it. No distortion of lower symmetry was looked for, except any that an order of spins or orbitals brings, so the crystal may be unstable against one.", "The values with spin–orbit coupling rest on a further run, with no atom moved. All the others leave it out.", "The hull is built from a list of measured and predicted phases of these elements, in the same method. Most of those were relaxed by a learned potential and then loosely by DFT, which in a few left the potential's cell as it was.", "In our tests the cohesive energies of 22 transition metals missed by 0.4 eV per atom on average, and a compound carries its elements' errors in proportion.", "The states at the Fermi level are averaged over about 0.1 eV.", "A label such as Cu1 counts that element's sites, in the structure's order.", "The formation energy is relative to ferromagnetic fcc Ni, fcc Cu and fcc Au.", "Our list of phases has no other structure of this formula, so none was compared."], "values": {"formation_energy_eV_per_atom": 0.0, "energy_above_hull_meV_per_atom": 28, "cohesive_energy_eV_per_atom": 3.88, "band_gap_eV": 0.0, "states_at_fermi_level_per_eV_per_atom": 0.28, "unenhanced_sommerfeld_coefficient_mJ_per_K2_per_mol_of_atoms": 0.66, "density_g_per_cm3": 11.4, "volume_Å3_per_atom": 12.43, "magnetic_order": "none", "formation_energy_with_spin_orbit_eV_per_atom": -0.009, "band_gap_with_spin_orbit_eV": 0.0, "states_at_fermi_level_with_spin_orbit_per_eV_per_atom": 0.28, "dimensions_of_bonding": 3, "is_polar": false, "nearest_neighbours_Å": {"Cu–Cu": 2.46, "Ni–Cu": 2.53, "Cu–Au": 2.56}, "neighbours": {"Ni": "10 Cu at 2.53 to 2.62 Å and 2 Au at 2.64 Å [cuboctahedron]", "Cu1": "2 Au at 2.56 Å and 10 Cu at 2.60 to 2.63 Å [cuboctahedron]", "Cu2": "9 Cu at 2.47 to 2.78 Å, 1 Ni at 2.54 Å and 2 Au at 2.60 Å [cuboctahedron]", "Cu3": "8 Cu at 2.47 to 2.83 Å, 1 Ni at 2.56 Å and 3 Au (1 at 2.61 and 2 at 2.67 Å) [cuboctahedron]", "Cu4": "10 Cu at 2.50 to 2.63 Å, 1 Ni at 2.62 Å and 1 Au at 2.68 Å [cuboctahedron]", "Cu5": "7 Cu at 2.46 to 2.83 Å, 2 Ni at 2.53 and 2.55 Å and 3 Au (1 at 2.60, 1 at 2.66 and 1 at 2.68 Å) [cuboctahedron]", "Au": "10 Cu at 2.56 to 2.68 Å, 1 Ni at 2.64 Å and 1 Au at 2.76 Å [cuboctahedron]"}, "lowest_mixture_of_other_formulas": [{"formula": "Cu3Au", "space_group": "Pm-3m", "share_of_atoms": 0.667, "formation_energy_eV_per_atom": -0.041, "structure_is_from": "the Materials Project"}, {"formula": "Cu", "share_of_atoms": 0.25}, {"formula": "Ni", "share_of_atoms": 0.083}], "energy_above_that_mixture_meV_per_atom": 28}, "structure": {"cell": {"a": 4.445, "b": 5.904, "c": 6.362, "alpha": 68.25, "beta": 88.24, "gamma": 74.72}, "sites": [["Ni", "1a", 0, 0, 0], ["Cu", "1h", 0.5, 0.5, 0.5], ["Cu", "2i", 0.0873, 0.2364, 0.5887], ["Cu", "2i", 0.2396, 0.7689, 0.7398], ["Cu", "2i", 0.3366, 0.9924, 0.3349], ["Cu", "2i", 0.4188, 0.2329, 0.9175], ["Au", "2i", 0.1779, 0.5003, 0.1735]], "relaxed_in": "r²SCAN", "before_relaxation": {"source": "a calculated one from the Alexandria database", "space_group": "P-1", "cell": {"a": 4.524, "b": 5.951, "c": 6.452, "alpha": 68.5, "beta": 88.81, "gamma": 74.7}, "sites": [["Ni", "1a", 0, 0, 0], ["Cu", "1h", 0.5, 0.5, 0.5], ["Cu", "2i", 0.087, 0.2369, 0.5883], ["Cu", "2i", 0.2402, 0.7675, 0.7409], ["Cu", "2i", 0.3363, 0.9919, 0.3356], ["Cu", "2i", 0.4188, 0.2336, 0.9178], ["Au", "2i", 0.1776, 0.5003, 0.1736]]}}, "notes_on_the_results": {"notes": ["No lower state came from starting with parallel or opposed spins."]}, "run_times": {"relaxation_and_ground_state": ["The learned potential PET-OMat, first guess at the structure, which DFT may not use (12 atoms): 13 s on 4 vCPUs (AMD EPYC).", "r²SCAN single point (12 atoms, 60 k-points, spin-polarised): 47 s on 4 vCPUs (Intel Xeon).", "r²SCAN single point, 11 runs: from 7 s (12 atoms, 288 k-points, light settings) to 59 s (24 atoms, 120 k-points, spin-polarised, light settings) on 16 vCPUs, summing to 5.6 min.", "r²SCAN relaxation, 2 runs (12 atoms): 18 s (294 k-points, 5 steps) and 89 s (616 k-points, 4 steps) on 16 vCPUs.", "r²SCAN single point with band energies (12 atoms, 324 k-points, bands at 724 k-points): 24 s on 16 vCPUs (AMD EPYC).", "r²SCAN single point with density of states (12 atoms, 140 k-points, 1,120-point k-mesh for the density of states): 21 s on 16 vCPUs (Intel Xeon).", "r²SCAN+SOC single point with density of states (12 atoms, 140 k-points, 1,120-point k-mesh for the density of states): 2.1 min on 16 vCPUs (AMD EPYC).", "Together these used 2.8 vCPU-hours."]}}